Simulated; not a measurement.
{"formula": "NaGdTe4", "space_group": "P4/nbm", "property": "band gap", "method": {"name": "HSE06, without phonons or spin–orbit coupling", "program": "dft", "known_error": "In our tests on 27 semiconductors to which it gave under 1 eV, HSE06 missed the measured gap by 0.2 eV on average."}, "notes": ["Whether the gap is direct is judged in the zone of the magnetic cell, which is twice as large as the crystal's primitive cell and folds its bands.", "HSE06 with spin–orbit coupling isn't set up here for magnets.", "Spin–orbit coupling, which is left out, may change this gap.", "The remaining notes are on the crystal's structure and ground state.", "r²SCAN+rVV10 can choose the wrong magnetic order, or give one to a crystal that really has none."], "values": {"band_gap_eV": 0.66, "gap_type": "indirect", "least_direct_gap_eV": 0.78, "band_gap_with_spin_orbit_eV": null}, "structure": {"origin_choice": 2, "cell": {"a": 6.806, "c": 7.957}, "sites": [["Na", "2a", 0.25, 0.25, 0], ["Gd", "2b", 0.25, 0.25, 0.5], ["Te", "8m", 0.1049, 0.8951, 0.2639]], "relaxed_in": "r²SCAN+rVV10", "starting_structure": "a calculated one, made by putting other elements into a structure from the Materials Project or the Crystallography Open Database and relaxing it with the learned potential PET-OMat"}, "ground_state": {"method": "r²SCAN+rVV10", "program": "dft", "energy_above_hull_meV_per_atom": 17, "band_gap_eV": 0.39, "band_gap_with_spin_orbit_eV": 0.33, "magnetic_order": "antiferromagnetic"}, "run_times": {"this_property": ["HSE06 single point with band energies, 2 runs (24 atoms, 8 k-points, bands at 5 k-points, spin-polarised): 2.0 min each on 32 vCPUs.", "PBEsol+U single point, 2 runs (24 atoms, 4 k-points, spin-polarised): 8 to 18 s each on 4 vCPUs.", "PBEsol+U search for the lowest filling of the orbitals (24 atoms, 4 k-points, spin-polarised, light settings): 81 s on 4 vCPUs (AMD EPYC 9R45).", "Together these used 2.3 vCPU-hours."]}}